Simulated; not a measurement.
{"formula": "K7PbBi2B15O30", "space_group": "R32", "property": "electric field gradients and quadrupole couplings", "method": {"name": "r²SCAN", "program": "dft", "known_error": "In our tests on 74 crystals, 83 quadrupole couplings of various elements lay typically 10% from the measured ones, and within 25% four times in five, though small ones can be far off."}, "notes": ["The gradients are for atoms at rest. Vzz is the tensor's principal value of largest size. A coupling is the size of eQVzz/h, for the isotope's tabulated quadrupole moment Q (Stone, IAEA, INDC(NDS)-0833, 2021, and for Bi arXiv:2503.19488). A site's number counts its element's sites in the structure's order. The gradients are calculated with harder PAW data than usual, which can change the gradients at elements other than Bi by about a tenth.", "Spin–orbit coupling is left out, which can move the gradients at and beside Pb and Bi. In our tests it moved some heavy elements' by next to nothing, and Bi's in Bi₂Se₃ by over half.", "The remaining notes are on the crystal's structure and ground state.", "With spin–orbit coupling a gap in r²SCAN is usually too narrow, so it needn't be nearer the real one than the gap without."], "caution": "Some of these results are doubtful; see the notes after them.", "values": {"sites": {"K1": {"Vzz_1e21_V_per_m2": 1.48, "asymmetry": 0.0, "isotope": "39K", "quadrupole_coupling_size_MHz": 2.16, "highest_NQR_line_MHz": 1.08}, "K2": {"Vzz_1e21_V_per_m2": -2.79, "asymmetry": 0.01, "isotope": "39K", "quadrupole_coupling_size_MHz": 4.06, "highest_NQR_line_MHz": 2.03}, "K3": {"Vzz_1e21_V_per_m2": -2.13, "asymmetry": 0.23, "isotope": "39K", "quadrupole_coupling_size_MHz": 3.1, "highest_NQR_line_MHz": 1.57}, "Pb": {"Vzz_1e21_V_per_m2": -19.9, "asymmetry": 0.0}, "Bi": {"Vzz_1e21_V_per_m2": -3.73, "asymmetry": 0.0, "Vzz_axis": "along c", "isotope": "209Bi", "quadrupole_coupling_size_MHz": 38.1, "highest_NQR_line_MHz": 6.35}, "B1": {"Vzz_1e21_V_per_m2": -0.34, "asymmetry": 0.02, "isotope": "11B", "quadrupole_coupling_size_MHz": 0.337, "highest_NQR_line_MHz": 0.168}, "B2": {"Vzz_1e21_V_per_m2": 3.0, "asymmetry": 0.39, "isotope": "11B", "quadrupole_coupling_size_MHz": 2.94, "highest_NQR_line_MHz": 1.51}, "B3": {"Vzz_1e21_V_per_m2": 2.99, "asymmetry": 0.45, "isotope": "11B", "quadrupole_coupling_size_MHz": 2.93, "highest_NQR_line_MHz": 1.51}, "O1": {"Vzz_1e21_V_per_m2": 8.32, "asymmetry": 0.18, "isotope": "17O", "quadrupole_coupling_size_MHz": 5.15, "highest_NQR_line_MHz": 1.54}, "O2": {"Vzz_1e21_V_per_m2": 7.36, "asymmetry": 0.67, "isotope": "17O", "quadrupole_coupling_size_MHz": 4.56, "highest_NQR_line_MHz": 1.27}, "O3": {"Vzz_1e21_V_per_m2": 8.2, "asymmetry": 0.11, "isotope": "17O", "quadrupole_coupling_size_MHz": 5.07, "highest_NQR_line_MHz": 1.52}, "O4": {"Vzz_1e21_V_per_m2": -4.96, "asymmetry": 0.83, "isotope": "17O", "quadrupole_coupling_size_MHz": 3.07, "highest_NQR_line_MHz": 0.835}, "O5": {"Vzz_1e21_V_per_m2": -5.46, "asymmetry": 0.77, "isotope": "17O", "quadrupole_coupling_size_MHz": 3.38, "highest_NQR_line_MHz": 0.928}}}, "structure": {"cell": {"a": 13.327, "c": 15.397}, "sites": [["K", "3a", 0, 0, 0], ["K", "9d", 0.4878, 0, 0], ["K", "9e", 0.4721, 0, 0.5], ["Pb", "3b", 0, 0, 0.5], ["Bi", "6c", 0, 0, 0.265], ["B", "9d", 0.7485, 0, 0], ["B", "18f", 0.083, 0.557, 0.2839], ["B", "18f", 0.0971, 0.5634, 0.7993], ["O", "18f", 0.0094, 0.8186, 0.0771], ["O", "18f", 0.0185, 0.4952, 0.2117], ["O", "18f", 0.034, 0.5974, 0.3432], ["O", "18f", 0.0493, 0.1434, 0.6265], ["O", "18f", 0.0579, 0.1766, 0.1958]], "relaxed_in": "r²SCAN", "starting_structure": "a calculated one from the Materials Cloud three-dimensional crystals database, as copied in the data set Massive Atomic Diversity"}, "ground_state": {"method": "r²SCAN", "program": "dft", "energy_above_hull_meV_per_atom": 19, "magnetic_order": "none"}, "notes_on_the_results": {"notes": ["By Löwdin's projections, Bi's p orbital along the axis of Vzz holds 0.50 electrons, and the two across it 0.48 each on average. These counts move charge from anions to cations, so they compare only between sites with like neighbours, and to about 0.03 electron. In our tests an imbalance of under 0.2 electron followed the gradient poorly.", "Where the asymmetry is near 1, Vzz's sign and axis say little.", "The remaining notes are on the crystal's structure and ground state.", "The ground state's band edges weren't searched for again with spin–orbit coupling, so its gap with that may be too wide.", "Without spin–orbit coupling, a wide gap in r²SCAN of an oxide of Bi is typically within about 10% of the measured edge of absorption."]}, "run_times": {"this_property": ["r²SCAN single point with electric field gradients (55 atoms, 54 k-points, 800 eV cutoff): 69 s on 16 vCPUs (AMD EPYC).", "r²SCAN single point (55 atoms, 54 k-points): 48 s on 16 vCPUs (AMD EPYC).", "Together these used 31 vCPU-minutes."]}}